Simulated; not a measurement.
{"formula": "Ti3GaC2", "space_group": "P6_3/mmc", "property": "Seebeck coefficient against doping and temperature", "of": {"carriers": "holes"}, "method": {"name": "Boltzmann equation at a constant relaxation time, on HSE06's bands with spin–orbit coupling, as our own script fitted them to its levels and r²SCAN's", "program": "The DFT code and BoltzTraP2 26.3.1", "known_error": "In our tests on five undoped semimetals at 300 K, it had the wrong sign in two, and missed the measured coefficients by 8 to 79 μV/K, while it gave another, Fe₂VAl, a false gap of about 1 eV. In later tests with the DFT code on ScAs and WSi₂, whose bands overlap by over 1 eV, it had the right signs, and missed their small coefficients by up to 7 μV/K. Our only test on a doped crystal whose bands overlap by over 0.1 eV in r²SCAN was Cu₃SbSe₄, which is really a semiconductor, and there it missed measured coefficients by up to 370 μV/K. Our checks add no k-points between the lines that a note describes, so a value can occasionally be off by several times what they show, above all where many bands cross near an edge, as in a supercell."}, "notes": ["Each mass is that of one parabolic band with as many holes and the same conductivity or Seebeck coefficient. Those are of the holes alone, and count the undoped crystal's own among them.", "The values without an axis are for grains of all orientations side by side.", "While one sign of carrier conducts, the coefficient depends on how the relaxation time changes with energy, and not on its length. The second set of values has scattering in proportion to the density of states, which in doped crystals missed measurements by more, nearly always falling short, and sometimes had the wrong sign. Among undoped semimetals it had the measured sign in CoSi, NbP, NbAs, TaAs and ScAs, but on r²SCAN's bands not in Fe₂VAl.", "Doping only moves the Fermi level in the static crystal's bands, which is crude at 10²¹ per cm³. Phonon drag and polarons are left out, and whether the crystal can be so doped or so heated isn't calculated."], "caution": "Some of these results are doubtful; see the notes after them.", "values": {"net_doping_per_cm3": [1e+18, 1e+19, 1e+20, 1e+21], "seebeck_coefficient_microvolt_per_K": {"300 K": [8, 8, 8, 8], "600 K": [15, 15, 15, 14], "900 K": [19, 19, 19, 18]}, "seebeck_coefficient_with_scattering_by_density_of_states_microvolt_per_K": {"300 K": [14, 14, 13, 9], "600 K": [19, 19, 19, 15], "900 K": [21, 21, 21, 17]}, "seebeck_coefficient_by_axis_microvolt_per_K": {"a": {"300 K": [8, 8, 8, 8], "600 K": [16, 16, 16, 14], "900 K": [21, 21, 21, 20]}, "c": {"300 K": [-2, -1, 0, 11], "600 K": [-2, -2, 0, 11], "900 K": [-7, -7, -6, 5]}}, "conductivity_over_relaxation_time_1e18_per_ohm_m_s": {"300 K": [300, 300, 300, 320], "600 K": [300, 300, 300, 320], "900 K": [300, 300, 300, 320]}, "conductivity_over_relaxation_time_by_axis_1e18_per_ohm_m_s": {"a": {"300 K": [420, 420, 420, 440], "600 K": [420, 420, 420, 440], "900 K": [420, 420, 420, 440]}, "c": {"300 K": [63, 63, 63, 65], "600 K": [68, 68, 68, 69], "900 K": [73, 73, 73, 74]}}, "undoped_seebeck_coefficient_microvolt_per_K": {"300 K": 8, "600 K": 15, "900 K": 19}, "undoped_seebeck_coefficient_with_scattering_by_density_of_states_microvolt_per_K": {"300 K": 14, "600 K": 19, "900 K": 21}, "undoped_seebeck_coefficient_by_axis_microvolt_per_K": {"a": {"300 K": 8, "600 K": 16, "900 K": 21}, "c": {"300 K": -2, "600 K": -2, "900 K": -7}}, "undoped_conductivity_over_relaxation_time_1e18_per_ohm_m_s": {"300 K": 300, "600 K": 300, "900 K": 300}, "undoped_conductivity_over_relaxation_time_by_axis_1e18_per_ohm_m_s": {"a": {"300 K": 420, "600 K": 420, "900 K": 420}, "c": {"300 K": 63, "600 K": 68, "900 K": 73}}, "undoped_carriers_of_each_sign_per_cm3": {"300 K": 8e+21, "600 K": 8e+21, "900 K": 8.1e+21}, "fermi_level_below_the_valence_band_top_eV": {"300 K": [1.07, 1.07, 1.08, 1.13], "600 K": [1.07, 1.07, 1.08, 1.13], "900 K": [1.07, 1.08, 1.08, 1.13]}, "conductivity_mass_in_electron_masses": {"300 K": [1.3, 1.3, 1.3, 1.3], "600 K": [1.3, 1.3, 1.3, 1.3], "900 K": [1.3, 1.3, 1.3, 1.3]}, "seebeck_mass_in_electron_masses": {"300 K": [1.3, 1.3, 1.3, 1.1], "600 K": [1.3, 1.3, 1.3, 1.1], "900 K": [1.2, 1.2, 1.2, 1.1]}, "highest_power_factor_over_relaxation_time_1e10_W_per_m_K2_s": {"300 K": 2.0, "600 K": 6.5, "900 K": 11}, "doping_at_that_power_factor_per_cm3": {"300 K": 1e+21, "600 K": 5e+20, "900 K": 5e+20}, "seebeck_coefficient_at_that_power_factor_microvolt_per_K": {"300 K": 8, "600 K": 15, "900 K": 19}, "overlap_of_these_bands_eV": 2.48}, "structure": {"cell": {"a": 3.078, "c": 18.25}, "sites": [["Ti", "2a", 0, 0, 0], ["Ti", "4f", "1/3", "2/3", 0.1296], ["Ga", "2b", 0, 0, 0.25], ["C", "4f", "1/3", "2/3", 0.5709]], "relaxed_in": "r²SCAN", "starting_structure": "a calculated one from the Materials Cloud three-dimensional crystals database, as copied in the data set Massive Atomic Diversity"}, "ground_state": {"method": "r²SCAN", "program": "dft", "energy_above_hull_meV_per_atom": 0, "magnetic_order": "none"}, "notes_on_the_results": {"notes": ["The bands are r²SCAN's, corrected by a fit to HSE06's own levels at 49 k-points. Near the edges the fit misses a point that is left out of it by about 7 meV, on average.", "The bands have an overlap of 2.48 eV, against an overlap of 1.91 eV in r²SCAN with spin–orbit coupling. A narrow gap or an overlap can change much with the method, and these results with it.", "The sums count the calculated bands' states within 1.2 eV of the band edges, with BoltzTraP2's limit on the Fermi function's argument (fd._FD_XMAX) set to 60. For the second set, our script finds the mean squared velocity at each energy in bins of 0.005 meV, on up to eight randomly shifted k-meshes.", "BoltzTraP2 interpolated the bands from 1,998 k-points that symmetry leaves distinct, and misses further points in and around the overlap by about 3 meV. The crystal's lattice planes lie up to 18.2 Å apart, so each k-point near a band edge was put on a line of 16 across the zone, at right angles to those planes. As a check, the sums were repeated with lines of half as many, and with a Fourier series that is smoother from one line to the next, and on a coarser mesh of the interpolated bands, each time with other random shifts. That changes the given tables of Seebeck coefficients and conductivities by 3% or less, with a coefficient's size taken as at least 86 μV/K and at most 500.", "If the real crystal has a gap, even HSE06 may leave it too narrow or closed, since the structure was relaxed without one, which can move the bonds that set it.", "The undoped crystal's own electrons and holes change the coefficient by 10 μV/K or more up to 10²¹ per cm³ at 300 K, up to 10²¹ at 600 K and up to 10²¹ at 900 K, and the second set's often at heavier doping and lower temperature too. Those values hang on the overlap, and on giving electrons and holes the same relaxation time.", "The undoped values hang on the overlap, and the coefficient above all on the assumption that electrons and holes have the same relaxation time.", "The highest power factor is sought among the dopings of 10¹⁷ to 10²¹ per cm³ that give the coefficient the carriers' own sign, and leave the Fermi level within 0.5 eV of the overlap. At 300 K it is still rising at one of those limits. At 300, 600 and 900 K its coefficient is under 100 μV/K in size, so the carriers' own conduction of heat would leave a poor thermoelectric."]}, "run_times": {"this_property": ["r²SCAN+SOC single point with band energies, 24 runs (12 atoms, 507 k-points): from 13 s (bands at 7 k-points) to 38 s (bands at 110 k-points) on 16 vCPUs, summing to 10 min.", "Gaussian-process model of a hybrid's correction to the bands, 4 runs: 1 to 2 s each on 4 vCPUs (Intel Xeon), summing to 6 s.", "HSE06+SOC single point with band energies, 3 runs (12 atoms, 36 k-points, light settings): from 6.0 min (bands at 12 k-points) to 8.2 min (bands at 18 k-points) on 16 vCPUs (AMD EPYC), summing to 21 min.", "BoltzTraP2, band interpolation and Boltzmann transport, 4 runs (12 atoms, 21 bands): from 94 s (1,570 irreducible k-points) to 2.6 min (1,998 irreducible k-points) on 4 vCPUs (AMD EPYC), summing to 8.9 min.", "Together these used 9.0 vCPU-hours."]}}